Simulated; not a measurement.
{"formula": "VW4Al", "space_group": "C2/m", "property": "orbital make-up of the electronic states", "method": {"name": "r²SCAN, with Löwdin's projections of the states", "program": "our DFT code", "known_error": "In our tests on 61 crystals, our DFT code and VASP agreed within 0.05 eV on a centre and 1 point on a share nine times in ten, but another choice of orbitals often changes a share by 10 to 60% of itself, and typically moves a centre by 0.1 eV, or by 0.3 for an early metal's d and 0.7 for a metal's p."}, "notes": ["Our DFT code projects the states on free atoms' orbitals, made orthogonal by Löwdin's method, and our own script averages over energy, so counts and shares are approximate.", "A shell's centre is the mean energy of the middle 80% of its filled states, over all its element's atoms, and its marks are the means around their 10% and 90% points. Its count includes its share of the bonds, so a formally empty shell has one too.", "Energies are from the Fermi level, and states are counted down to −17 eV. A shell may have gaps between its marks, so its centre is a mean and needn't be a level. Weight in a distant band can pull a mark far out, and the centre too.", "Densities of states are of both spins, and are converged to about 5%, except beside narrow peaks and in dips. Those at the Fermi level are averaged over about 0.1 eV, so beside a steep edge they take in its tail.", "The rest of the states lies in shells that aren't named, such as most elements' outer s, or in no orbital, as between the atoms. Most metals' empty p shells aren't projected on, so their neighbours' counts and shares take in part of that weight.", "These states are calculated without spin–orbit coupling, which would split W 5d."], "structure": {"cell": {"a": 9.333, "b": 4.426, "c": 5.443, "beta": 125.28}, "sites": [["V", "2a", 0, 0, 0], ["W", "4i", 0.3267, 0, 0.4986], ["W", "4i", 0.3402, 0, 0.017], ["Al", "2c", 0, 0, 0.5]], "relaxed_in": "r²SCAN", "starting_structure": "a calculated one from the Alexandria database"}, "values": {"filled_shells": {"V 3d": {"electrons_per_atom": 3.9, "centre_eV": -1.82, "lower_mark_eV": -4.2, "upper_mark_eV": -0.4}, "W 5d": {"electrons_per_atom": 5.0, "centre_eV": -2.73, "lower_mark_eV": -4.9, "upper_mark_eV": -1.0}, "Al 3p": {"electrons_per_atom": 2.5, "centre_eV": -3.53, "lower_mark_eV": -6.3, "upper_mark_eV": -0.9}}, "states_at_the_fermi_level_per_eV_per_atom": 0.42, "mean_states_per_eV_per_atom_in_ranges_from_the_fermi_level": {"−1.5 to 0 eV": 0.79, "−0.3 to 0 eV": 0.42, "0 to 0.3 eV": 0.52, "0 to 1.5 eV": 0.52}, "shares_at_the_fermi_level_percent": {"W 5d": 54, "V 3d": 30, "Al 3p": 5, "the rest": 11}, "states_at_the_fermi_level_per_eV_per_atom_of_its_element": {"V 3d": 0.76, "W 5d": 0.34, "Al 3p": 0.12}}, "ground_state": {"method": "r²SCAN", "program": "our DFT code", "energy_above_hull_meV_per_atom": 43, "magnetic_order": "none"}, "notes_on_the_results": {"notes": ["Within 1.5 eV of the Fermi level the density of states, per eV and atom and averaged over about 0.1 eV, is highest (1.22) at −1.40 eV. Within 1.5 eV of the Fermi level it is lowest (0.40) at +1.00 eV."]}, "run_times": {"this_property": ["Our DFT code, r²SCAN single point with density of states (6 atoms, 10×10×10 k-mesh, 19×19×19 k-mesh for the density of states): 51 s on 16 vCPUs (AMD EPYC)."]}}